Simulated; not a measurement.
{"formula": "CoN2Se2", "space_group": "C2/m", "property": "electric field gradients and quadrupole couplings", "method": {"name": "r²SCAN+rVV10", "program": "dft", "known_error": "In our tests on 74 crystals, 83 quadrupole couplings of various elements lay typically 10% from the measured ones, and within 25% four times in five, though small ones can be far off."}, "notes": ["The gradients are for atoms at rest. Vzz is the tensor's principal value of largest size. A coupling is the size of eQVzz/h, for the isotope's tabulated quadrupole moment Q (Stone, IAEA, INDC(NDS)-0833, 2021)."], "caution": "Some of these results are doubtful; see the notes after them.", "structure": {"cell": {"a": 5.767, "b": 3.32, "c": 9.955, "beta": 93.82}, "sites": [["Co", "2a", 0, 0, 0], ["N", "4i", 0.0298, 0, 0.4489], ["Se", "4i", 0.3171, 0, 0.862]], "relaxed_in": "r²SCAN+rVV10", "starting_structure": "a calculated one from the Alexandria database"}, "values": {"sites": {"Co": {"Vzz_1e21_V_per_m2": -1.31, "asymmetry": 0.01, "Vzz_axis": "at 54° to its shortest bond (to Se)", "isotope": "59Co", "quadrupole_coupling_size_MHz": 13.3, "highest_NQR_line_MHz": 2.86}, "N": {"Vzz_1e21_V_per_m2": -11.5, "asymmetry": 0.01, "isotope": "14N", "quadrupole_coupling_size_MHz": 5.67, "highest_NQR_line_MHz": 4.26}, "Se": {"Vzz_1e21_V_per_m2": -19.4, "asymmetry": 0.01}}}, "ground_state": {"method": "r²SCAN+rVV10", "program": "dft", "energy_above_hull_meV_per_atom": 89, "magnetic_order": "none"}, "notes_on_the_results": {"notes": ["By Löwdin's projections, Co's d orbitals hold 7.81 electrons, and dxy + dx²−y² − (dxz + dyz)/2 − dz² is +0.02, with z along the axis of Vzz. These counts move charge from anions to cations, so they compare only between sites with like neighbours, and to about 0.03 electron. A positive imbalance makes Vzz more positive, but uneven p orbitals, which aren't counted, often outweigh it.", "At N and Se, a coarser mesh of k-points may change the gradient by up to a quarter, or by 0.04 × 10²¹ V/m² where it is small."]}, "run_times": {"this_property": ["r²SCAN+rVV10 single point with electric field gradients, 2 runs (5 atoms): 17 s (2,166 k-points) and 24 s (4,375 k-points) on 16 vCPUs (AMD EPYC).", "r²SCAN+rVV10 single point (5 atoms, 1,125 k-points): 10 s on 16 vCPUs (AMD EPYC).", "Together these used 14 vCPU-minutes."]}}